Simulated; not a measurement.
{"formula": "K3Na2InO4", "space_group": "P2_1/c", "property": "band gap under pressure", "method": {"name": "r²SCAN, from cells of slightly less and more volume with the shape and atoms relaxed, at 0 K", "program": "dft", "known_error": "In our tests of r²SCAN on nine mostly stiff crystals without moments, the gap's dE/d ln V was on average 1.0 eV from the measured one and its dE/dP 7 meV per GPa, though a soft crystal's error per GPa can be many times that."}, "notes": ["The remaining notes are on the crystal's structure and ground state.", "The gap in r²SCAN is typically 20 to 30% too narrow, by our tests."], "values": {"gap_slope_with_pressure_meV_per_GPa": 67.7, "gap_slope_with_log_volume_eV": -3.01, "least_direct_gap_slope_with_log_volume_eV": -3.08, "hydrostatic_bulk_modulus_GPa": 44.4}, "structure": {"cell": {"a": 7.277, "b": 9.657, "c": 12.321, "beta": 125.39}, "sites": [["K", "4e", 0.0448, 0.2349, 0.1571], ["K", "4e", 0.2735, 0.0094, 0.5115], ["K", "4e", 0.4503, 0.6742, 0.6174], ["Na", "4e", 0.189, 0.5736, 0.7259], ["Na", "4e", 0.2471, 0.162, 0.9919], ["In", "4e", 0.2948, 0.6284, 0.2709], ["O", "4e", 0.0721, 0.7148, 0.0838], ["O", "4e", 0.1481, 0.0303, 0.8076], ["O", "4e", 0.4013, 0.7116, 0.9109], ["O", "4e", 0.4103, 0.0777, 0.2114]], "relaxed_in": "r²SCAN", "starting_structure": "a calculated one from the Materials Project"}, "ground_state": {"method": "r²SCAN", "program": "dft", "energy_above_hull_meV_per_atom": 0, "band_gap_eV": 2.57, "magnetic_order": "none"}, "notes_on_the_results": {"notes": ["With 2% less and more volume (steps of 0.02 in ln V), and the shape and atoms relaxed, the pressure changes by +0.93 and −0.85 GPa, which is a bulk modulus of 44.4 GPa. Each 1% of volume changes a by 0.19%, b by 0.31% and c by 0.43%, and the angles too.", "The r²SCAN gap changes by +60 meV when squeezed and by −60 meV when stretched, so dE/d ln V is −3.01 eV and dE/dP is 67.7 meV per GPa.", "The least direct gap changes by +61 meV when squeezed and by −62 meV when stretched, so its dE/d ln V is −3.08 eV and its dE/dP is 69.3 meV per GPa."]}, "run_times": {"this_property": ["r²SCAN relaxation in a fixed cell, 7 runs (40 atoms, 54 k-points): from 19 s (3 steps) to 95 s (4 steps) on 16 vCPUs, summing to 7.2 min.", "r²SCAN single point with band energies, 3 runs (40 atoms, 16 k-points): from 40 s (bands at 22 k-points) to 80 s (bands at 57 k-points) on 16 vCPUs (Intel Xeon), summing to 2.8 min.", "Together these used 2.7 vCPU-hours."]}}